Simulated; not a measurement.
{"material": "amorphous Al₉₀Mg₁₀ oxynitride with 50% N", "nominal_atomic_percent": {"Al": 41.67, "Mg": 4.63, "N": 26.85, "O": 26.85}, "how_its_cells_were_made": "The learned potential PET-MAD-S 1.6 cooled 6 melts of about 99 atoms (starting temperature 3100 to 3700 K) at 69 to 82 K/ps, with its pressure corrected to DFT's, to 45% of their starting temperature, and then to 300 K in a few ps. VASP, in r²SCAN+rVV10 without spin, then relaxed each glass's atoms and volume at 0 K. Springs kept the hot anions from pairing. So fast a quench leaves more disorder than a real glass has, and the composition may really crystallise or unmix.", "cell": "Number 1 of 6. One cell's values scatter about the glass's.", "atoms_in_the_cell": {"Al": 40, "Mg": 5, "N": 26, "O": 26}, "structure": {"method": "A learned potential's quench, last relaxed in r²SCAN+rVV10 by our DFT code.", "cubic_cell_side_angstrom": 10.338, "positions_angstrom": {"Al": [[9.19, 3.02, 8.75], [5.03, 5.16, 5.04], [6.36, 1.42, 2.73], [3.77, 1.77, 10.08], [1.03, 6.02, 9.17], [0.03, 0.27, 4.94], [4.75, 0.25, 4.65], [5.07, 3.59, 7.96], [8.82, 2.18, 1.39], [3.32, 1.05, 2.68], [8.27, 9.6, 2.59], [1.57, 3.39, 1.34], [9.62, 8.23, 0.14], [0.55, 5.69, 6.11], [5.97, 6.01, 7.7], [7.43, 6.84, 2.03], [10.27, 3.32, 3.49], [1.77, 3.33, 8.58], [5.9, 0.79, 7.78], [2.22, 5.65, 3.76], [7.27, 10.31, 5.34], [5.19, 9.13, 1.42], [7.2, 4.18, 2.87], [4.65, 8.45, 6.41], [8.05, 5.62, 5.16], [10.24, 3.23, 6.13], [0.97, 0.38, 9.19], [7.03, 0.82, 10.22], [1.4, 8.31, 6.81], [2.37, 8.7, 3.92], [8.9, 6.4, 8.16], [7.5, 4.44, 10.07], [6.23, 7.73, 4.02], [3.97, 6.92, 1.75], [3.74, 7.75, 8.91], [6.8, 8.61, 9.05], [4.23, 3.82, 2.38], [2.25, 9.36, 0.73], [2.9, 5.52, 6.96], [0.51, 0.37, 1.98]], "Mg": [[7.23, 2.92, 5.75], [9.07, 9.49, 7.72], [3.93, 4.89, 9.82], [9.94, 5.33, 1.12], [2.53, 2.96, 5.12]], "N": [[3.65, 4.47, 4.0], [5.46, 7.76, 8.13], [9.18, 4.86, 9.17], [2.08, 6.47, 5.49], [2.14, 9.99, 2.49], [2.81, 6.19, 8.71], [6.69, 4.52, 4.6], [5.67, 7.52, 2.29], [7.7, 0.74, 1.67], [9.66, 4.73, 5.15], [0.27, 2.14, 1.7], [3.53, 3.05, 8.83], [3.7, 8.27, 0.43], [8.0, 2.53, 10.08], [4.64, 4.96, 6.79], [1.48, 4.08, 6.9], [0.53, 2.08, 4.84], [4.98, 0.22, 2.61], [3.25, 2.49, 1.47], [8.48, 7.96, 9.05], [1.02, 4.61, 2.66], [0.37, 9.73, 0.34], [7.79, 5.21, 1.43], [5.67, 10.06, 6.27], [0.25, 6.85, 7.52], [5.98, 4.78, 9.11]], "O": [[2.63, 0.41, 9.88], [3.55, 1.5, 4.42], [0.66, 9.72, 7.8], [7.38, 0.04, 8.5], [8.56, 3.08, 2.95], [5.88, 3.09, 2.3], [3.88, 9.03, 4.77], [8.89, 10.23, 5.92], [5.36, 1.16, 9.52], [4.06, 5.24, 1.34], [2.66, 7.21, 2.93], [3.1, 8.57, 7.39], [6.38, 9.38, 0.21], [1.15, 9.19, 5.19], [1.39, 4.31, 10.1], [0.41, 6.89, 0.25], [8.57, 8.16, 1.62], [9.77, 10.15, 3.29], [6.72, 1.43, 4.49], [0.48, 2.07, 8.81], [7.15, 9.25, 3.96], [7.63, 6.14, 6.87], [7.79, 6.82, 3.85], [5.97, 2.38, 7.12], [5.35, 7.05, 5.34], [8.83, 2.72, 7.04]]}}, "density": {"method": "The volume that VASP's r²SCAN+rVV10 gave after the learned potential's quench.", "known_error": "It was 4% from the measured density (root mean square) in 45 oxide glasses and dense films.", "g_per_cm3": 2.98}, "thermal_conductivity": {"method": "Calculated by the harmonic theory of Allen and Feldman, in r²SCAN+rVV10 without spin, by our plane-wave PAW DFT code. That relaxed the cell's atoms again at its volume, to 0.003 eV/Å, and found its force constants by perturbation theory, at 500 eV and Γ. They were interpolated to 4×4×4 wavevectors, with the long-ranged forces of the Born charges. A mode's diffusivity sums its couplings to the others by the heat flux, and we gave that sum's delta function a Gaussian's standard deviation of 1.6 meV, which is four spacings of the lower half of the modes. The modes have Bose–Einstein statistics, and the structure is frozen at every temperature. Anharmonicity, the long free paths of sound waves, any electrons' heat and a film's interfaces are left out.", "known_error": "It usually reads low, and it failed its check on films. For about 55 bulk oxide glasses at room temperature, it gave a median 0.8 of the measured value, and 0.65 to 1.1 for eight in ten. About a quarter of those were measured as diffusivities, which we multiplied by our own heat capacities. For 19 oxide and nitride films the median was 0.8 too, but that range was 0.5 to 1.6, and it predicted the changes between one laboratory's films no better than assuming none. In–Zn and In–Ga–Zn oxides read 0.45 to 0.75, and no oxide of Hf or Zr could be checked. Other temperatures are nearly unchecked, and the cold values can be much lower still, as Si₃N₄'s was at 100 K.", "cautions": ["Some of these results are doubtful; see the notes after them."], "at_300_k_w_per_m_k": 1.5, "along_x_y_and_z_at_300_k_w_per_m_k": [1.51, 1.49, 1.51], "by_temperature_w_per_m_k": {"100 K": 0.574, "150 K": 0.919, "200 K": 1.18, "250 K": 1.37, "300 K": 1.5, "400 K": 1.68, "500 K": 1.78, "600 K": 1.84}, "notes_on_the_results": {"cautions": ["In this cell, halving or doubling the Gaussian changes the value at 100 K by 13%."]}}, "dielectric_response": {"method": "Perturbation theory in r²SCAN+rVV10 by our DFT code, on a shifted 2×2×2 mesh, with the ions' part from the harmonic modes at Γ. One soft mode can dominate that part in a cell.", "known_error": "These weren't themselves checked against measurements. In 356 oxide cells both constants were a median 2% above those of a method in VASP, whose static constant erred by about 25% against measured oxides. That one was 1.6 to 1.8 times too high for five of nine films with much La or Zr, and only 0.4 to 0.6 of the four highest measured constants, those of Nb₂O₅, SrTa₂O₆, LaLuO₃ and a bismuth borate.", "electronic_dielectric_constant": 3.48, "static_dielectric_constant": 9.0, "mean_born_charges_e": {"Al": 2.57, "Mg": 2.03, "N": -2.32, "O": -2.02}}, "run_times": ["r²SCAN+rVV10 relaxation, perturbation theory with a field and Allen–Feldman sums in our DFT code (97 atoms): 309 s on 16 vCPUs (AMD EPYC)."]}